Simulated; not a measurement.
{"formula": "NbPd6Zn", "space_group": "P4/mmm", "property": "phonon-limited electrical resistivity", "method": {"name": "Harmonic phonons and their coupling to the electrons by linear response in r²SCAN, without spin–orbit coupling, and then the Boltzmann equation, whose result our own script scales to the converged plasma energy", "program": "dft", "known_error": "In our tests it gave 0.35 to 1.6 times the measured resistivities of 37 compounds, and typically 0.85 times."}, "notes": ["The mesh of phonons stands for a supercell 11 Å wide. The electrons' smearing of 0.4 eV, with which the phonons were calculated, can hide a weak charge-density wave. For the sums over the Fermi surface, the phonons and their coupling were interpolated onto a much denser mesh.", "The resistivity that is given without an axis is the inverse of the conductivity's mean over directions, the mean free path is a mean too, and the plasma energy a root mean square.", "In our tests on 20 superconductors, λ in r²SCAN was typically 1.5 times the value inferred from experiment."], "caution": "Some of these results are doubtful; see the notes after them.", "structure": {"cell": {"a": 3.926, "c": 7.736}, "sites": [["Nb", "1a", 0, 0, 0], ["Pd", "1c", 0.5, 0.5, 0], ["Pd", "1d", 0.5, 0.5, 0.5], ["Pd", "4i", 0, 0.5, 0.2479], ["Zn", "1b", 0, 0, 0.5]], "relaxed_in": "r²SCAN", "starting_structure": "a calculated one from the Alexandria database"}, "values": {"resistivity_300K_microohm_cm": 18, "resistivity_by_axis_300K_microohm_cm": {"a": 14, "c": 35}, "resistivity_rise_300K_percent_per_K": 0.35, "resistivity_77K_microohm_cm": 3.2, "resistivity_of_8nm_wire_along_best_of_three_axes_300K_microohm_cm": 28, "current_weighted_mean_free_path_300K_nm": 16, "drude_lifetime_300K_fs": 23, "electronic_thermal_conductivity_by_wiedemann_franz_300K_W_per_m_K": 41, "plasma_energy_eV": 3.4, "plasma_energy_by_axis_eV": {"a": 3.8, "c": 2.6}, "root_mean_square_fermi_speed_1e6_m_per_s": 0.42, "states_of_both_spins_at_fermi_level_per_eV_per_atom": 0.39, "electron_phonon_coupling_lambda": 0.2, "transport_electron_phonon_coupling": 0.2, "phonon_energy_below_which_half_of_the_transport_coupling_lies_meV": 15, "phonon_energy_below_which_half_of_the_resistivity_at_77K_lies_meV": 13}, "ground_state": {"method": "r²SCAN", "program": "dft", "energy_above_hull_meV_per_atom": 0, "magnetic_order": "none"}, "notes_on_the_results": {"notes": ["In μΩ cm, the resistivity is 1207 times the transport coupling, λ_tr, over the square of the plasma energy in eV, times 0.97 for how fully 300 K excites the phonons, and times 0.89 for the rest: the current favours the states that scatter least, and the bands change within kT of the Fermi level. The rise with temperature and the value at 77 K are by Ziman's formula, which at 77 K lay 10 to 80% above the full Boltzmann equation in our tests.", "The wire is a square one along a, the best of three directions at right angles, whose walls scatter every electron diffusely. Wires in other directions may differ: in our two tests on cubic metals, they gave up to 7% more in NiAl, and about twice as much in ReO₃.", "The mean free path isn't scaled to the converged plasma energy, and its convergence with the mesh for the Fermi surface wasn't checked. With an eighth of the points on the mesh for the Fermi surface, the resistivity comes out 1% lower, and the wire's differs by 1%. The full mesh's density of states is within 3% of the converged one. The phonons' own mesh wasn't refined. At q = (0, 0, 0.5), q = (0.5, 0, 0.5) and q = (0.5, 0.5, 0.5) in the reciprocal axes of the cell that is given, where a distortion would double the primitive cell, the phonons are merely interpolated, so an instability there could be missed."]}, "run_times": {"this_property": ["r²SCAN single point, 2 runs (8 atoms): 9 s (64 k-points) and 24 s (810 k-points) on 4 vCPUs (Intel Xeon).", "r²SCAN relaxation (8 atoms, 300 k-points, 4 steps): 23 s on 4 vCPUs (Intel Xeon).", "r²SCAN DFPT electron–phonon coupling with its ground state, Boltzmann resistivity and Eliashberg equations (8 atoms, 216 k-points, 8-point q-mesh, 4,096-point fine k- and q-mesh): 42 min on 60 vCPUs (Intel Xeon).", "Together these used 42 vCPU-hours."]}}